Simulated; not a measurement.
{"formula": "V6ZnGa", "space_group": "Amm2", "property": "electric field gradients and quadrupole couplings", "method": {"name": "r²SCAN", "program": "dft", "known_error": "In our tests on 74 crystals, none a known magnet or with a U, 83 quadrupole couplings lay typically 10% from the measured ones, but small ones can be far off, and in four salts with nearly degenerate d orbitals Fe's Mössbauer splittings were mostly 1.6 to 3 times too large."}, "notes": ["The gradients are for atoms at rest. Vzz is the tensor's principal value of largest size. A coupling is the size of eQVzz/h, for the isotope's tabulated quadrupole moment Q (Stone, IAEA, INDC(NDS)-0833, 2021). A site's number counts its element's sites in the structure's order.", "The gradients are those of the magnetic state, whose order, uneven filling of the orbitals or slight distortion can give a site a gradient or an asymmetry that the structure's symmetry forbids. Where it makes a site's atoms differ, the largest is given. An NQR line leaves out the hyperfine field of that order, which would split it."], "caution": "Some of these results are doubtful; see the notes after them.", "structure": {"cell": {"a": 4.292, "b": 5.73, "c": 8.778}, "sites": [["V", "2a", 0, 0, 0], ["V", "2b", 0.5, 0, 0.2641], ["V", "4d", 0, 0.2475, 0.739], ["V", "4e", 0.5, 0.2458, 0.5281], ["Zn", "2a", 0, 0, 0.4796], ["Ga", "2b", 0.5, 0, 0.7877]], "relaxed_in": "r²SCAN", "starting_structure": "a calculated one from the Alexandria database"}, "values": {"sites": {"V1": {"Vzz_1e21_V_per_m2": -1.23, "asymmetry": 0.61, "isotope": "51V", "quadrupole_coupling_size_MHz": 1.54, "highest_NQR_line_MHz": 0.318}, "V2": {"Vzz_1e21_V_per_m2": 0.99, "asymmetry": 0.54, "isotope": "51V", "quadrupole_coupling_size_MHz": 1.24, "highest_NQR_line_MHz": 0.257}, "V3": {"Vzz_1e21_V_per_m2": 2.63, "asymmetry": 0.52, "isotope": "51V", "quadrupole_coupling_size_MHz": 3.31, "highest_NQR_line_MHz": 0.689}, "V4": {"Vzz_1e21_V_per_m2": 2.61, "asymmetry": 0.6, "isotope": "51V", "quadrupole_coupling_size_MHz": 3.28, "highest_NQR_line_MHz": 0.676}, "Zn": {"Vzz_1e21_V_per_m2": 0.6, "asymmetry": 0.87, "isotope": "67Zn", "quadrupole_coupling_size_MHz": 1.78, "highest_NQR_line_MHz": 0.48}, "Ga": {"Vzz_1e21_V_per_m2": 0.36, "asymmetry": 0.23, "Vzz_axis": "along c", "isotope": "69Ga", "quadrupole_coupling_size_MHz": 1.5, "highest_NQR_line_MHz": 0.755}}}, "ground_state": {"method": "r²SCAN", "program": "dft", "energy_above_hull_meV_per_atom": 44, "magnetic_order": "antiferromagnetic"}, "notes_on_the_results": {"notes": ["By Löwdin's projections, Ga's p orbital along the axis of Vzz holds 1.01 electrons, and the two across it 1.02 each on average. These counts move charge from anions to cations, so they compare only between sites with like neighbours, and to about 0.03 electron. In our tests an imbalance of under 0.2 electron followed the gradient poorly.", "At V1, V2, V3, V4 and Zn, a coarser mesh of k-points may change the gradient by up to a quarter, or by 0.04 × 10²¹ V/m² where it is small.", "Where the asymmetry is near 1, Vzz's sign and axis say little.", "The remaining notes are on the crystal's structure and ground state.", "DFT often gives a metal weak moments that the real one lacks, so this one's may not be real."]}, "run_times": {"this_property": ["r²SCAN single point with electric field gradients, 2 runs (8 atoms, spin-polarised): 4.3 min (1,872 k-points) and 9.8 min (3,840 k-points) on 16 vCPUs (AMD EPYC).", "r²SCAN single point (8 atoms, 768 k-points, spin-polarised): 2.3 min on 16 vCPUs (AMD EPYC).", "Together these used 4.4 vCPU-hours."]}}